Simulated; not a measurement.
{"series": "Responses to fields and strains: Hf0.5Zr0.5O2 with 4 Y on cation sites and 2 anion vacancies, in a cell of 32 formula units, as a (111) film", "what_changes": "the strain", "about": "These values are gathered from the members' own records, and the series may have further members that aren't given here. A pair of members is compared in the methods that have both. The methods disagree on it if two put it in opposite orders, each by more than any stated margin, and it's otherwise too close to tell if one is within that margin. Signs are counted likewise. A percentage is null where the mean size is within the margin. Agreement between methods doesn't show that they're right.", "quantities": [{"quantity": "the polar phase's static permittivity normal to the film", "methods_and_checks": ["DFT, for one domain at 0 K, from structures that the learned potential PET-MAD proposed. Each functional has its own relaxations. Against measurements, the static permittivity of stress-free cells in r²SCAN+rVV10 had errors of −31 to +145% (8 values) in HfO2 and its alloys and −11 to +27% (6 values) in ZrO2 and its alloys."], "members": [{"member": "-2%", "r²SCAN+rVV10": 23.6, "r²SCAN": 24.2, "PBEsol": 25.0, "LDA": 24.1}, {"member": "0%", "r²SCAN+rVV10": 23.9, "r²SCAN": 24.2, "PBEsol": 25.4, "LDA": 25.9}, {"member": "2%", "note": "In every method the polar cell lies 28 to 30% of the way from the pure phase to the tetragonal phase, so its piezoelectric constants can be far from an undistorted one's. The polar phase's ions don't respond linearly to fields of ±1 MV/cm in r²SCAN+rVV10, so its linear values may hold only for much smaller ones.", "r²SCAN+rVV10": 27.8, "r²SCAN": 30.6, "PBEsol": 30.2}], "agreement": {"margin": 0.3, "all methods": {"on_each_member's_sign": {"agree": 3, "disagree": 0}, "on_each_pair's_order": {"agree": 2, "disagree": 0, "too_close_to_tell": 1}}, "r²SCAN against r²SCAN+rVV10": {"on_each_member's_sign": {"agree": 3, "disagree": 0}, "on_each_pair's_order": {"agree": 2, "disagree": 0, "too_close_to_tell": 1}, "mean_difference": 1.23, "mean_absolute_difference_as_percent_of_the_mean_size": 4.9, "mean_absolute_difference_in_changes_between_members_as_percent_of_their_mean_size": 59.5}, "PBEsol against r²SCAN+rVV10": {"on_each_member's_sign": {"agree": 3, "disagree": 0}, "on_each_pair's_order": {"agree": 2, "disagree": 0, "too_close_to_tell": 1}, "mean_difference": 1.77, "mean_absolute_difference_as_percent_of_the_mean_size": 7.0, "mean_absolute_difference_in_changes_between_members_as_percent_of_their_mean_size": 23.8}, "LDA against r²SCAN+rVV10": {"on_each_member's_sign": {"agree": 2, "disagree": 0}, "on_each_pair's_order": {"agree": 0, "disagree": 0, "too_close_to_tell": 1}, "mean_difference": 1.25, "mean_absolute_difference_as_percent_of_the_mean_size": 5.3, "mean_absolute_difference_in_changes_between_members_as_percent_of_their_mean_size": null}}}, {"quantity": "the polar phase's e33, in C/m²", "methods_and_checks": ["DFT, for one domain at 0 K, from structures that the learned potential PET-MAD proposed. Each functional has its own relaxations. Signs are for an axis along the polarisation, as counted from the fluorite structure. This quantity wasn't checked against measurements in HfO2 or ZrO2."], "members": [{"member": "-2%", "r²SCAN": -0.87, "PBEsol": -1.0, "LDA": -1.23}, {"member": "0%", "r²SCAN": -0.45, "PBEsol": -0.51, "LDA": -0.65}, {"member": "2%", "note": "In every method the polar cell lies 28 to 30% of the way from the pure phase to the tetragonal phase, so its piezoelectric constants can be far from an undistorted one's. The polar phase's ions don't respond linearly to fields of ±1 MV/cm in r²SCAN+rVV10, so its linear values may hold only for much smaller ones.", "r²SCAN": -0.46, "PBEsol": -0.32}]}, {"quantity": "the polar phase's d33 with its plane clamped, in pm/V", "methods_and_checks": ["DFT, for one domain at 0 K, from structures that the learned potential PET-MAD proposed. Each functional has its own relaxations. Signs are for an axis along the polarisation, as counted from the fluorite structure. This quantity wasn't checked against measurements in HfO2 or ZrO2."], "members": [{"member": "-2%", "r²SCAN": -2.57, "PBEsol": -2.35, "LDA": -1.98}, {"member": "0%", "r²SCAN": -0.19, "PBEsol": 0.52, "LDA": 2.88}, {"member": "2%", "note": "In every method the polar cell lies 28 to 30% of the way from the pure phase to the tetragonal phase, so its piezoelectric constants can be far from an undistorted one's. The polar phase's ions don't respond linearly to fields of ±1 MV/cm in r²SCAN+rVV10, so its linear values may hold only for much smaller ones.", "r²SCAN": 6.08, "PBEsol": 4.1}]}, {"quantity": "the tetragonal phase's static permittivity normal to the film, with its fourfold axis at about 55° to the film's normal", "methods_and_checks": ["DFT, for one domain at 0 K, from structures that the learned potential PET-MAD proposed. Each functional has its own relaxations. Against measurements, the static permittivity of stress-free cells in r²SCAN+rVV10 had errors of −31 to +145% (8 values) in HfO2 and its alloys and −11 to +27% (6 values) in ZrO2 and its alloys."], "members": [{"member": "-2%", "note": "In r²SCAN the tetragonal cell has distorted with the cell's own period, and only 76% of the Hf and Zr that could have eight bonds keep them. That can halve its permittivity. The tetragonal phase's ions don't respond linearly to fields of ±1 MV/cm in r²SCAN+rVV10, so its linear values may hold only for much smaller ones.", "r²SCAN+rVV10": 52.9, "r²SCAN": 204.5, "PBEsol": 42.1, "LDA": 34.8}, {"member": "0%", "note": "In every method the tetragonal cell has distorted with the cell's own period, and only 29% of the Hf and Zr that could have eight bonds keep them. That can halve its permittivity.", "r²SCAN+rVV10": 25.8, "r²SCAN": 27.0, "PBEsol": 27.6, "LDA": 27.1}, {"member": "2%", "note": "In every method the tetragonal cell has distorted with the cell's own period, and only 29 to 43% of the Hf and Zr that could have eight bonds keep them. That can halve its permittivity.", "r²SCAN+rVV10": 23.4, "r²SCAN": 24.2, "PBEsol": 25.0, "LDA": 23.5}], "agreement": {"margin": 0.3, "all methods": {"on_each_member's_sign": {"agree": 3, "disagree": 0}, "on_each_pair's_order": {"agree": 3, "disagree": 0}}, "r²SCAN against r²SCAN+rVV10": {"on_each_member's_sign": {"agree": 3, "disagree": 0}, "on_each_pair's_order": {"agree": 3, "disagree": 0}, "mean_difference": 51.2, "mean_absolute_difference_as_percent_of_the_mean_size": 150.4, "mean_absolute_difference_in_changes_between_members_as_percent_of_their_mean_size": 511.2}, "PBEsol against r²SCAN+rVV10": {"on_each_member's_sign": {"agree": 3, "disagree": 0}, "on_each_pair's_order": {"agree": 3, "disagree": 0}, "mean_difference": -2.47, "mean_absolute_difference_as_percent_of_the_mean_size": 13.9, "mean_absolute_difference_in_changes_between_members_as_percent_of_their_mean_size": 42.7}, "LDA against r²SCAN+rVV10": {"on_each_member's_sign": {"agree": 3, "disagree": 0}, "on_each_pair's_order": {"agree": 3, "disagree": 0}, "mean_difference": -5.57, "mean_absolute_difference_as_percent_of_the_mean_size": 19.1, "mean_absolute_difference_in_changes_between_members_as_percent_of_their_mean_size": 65.8}}}]}